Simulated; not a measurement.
{"formula": "Cu2In2SiS6", "space_group": "Cc", "property": "band gap under pressure", "method": {"name": "r²SCAN, from cells of slightly less and more volume with the shape and atoms relaxed, at 0 K", "program": "dft", "known_error": "In our tests of r²SCAN on nine mostly stiff crystals without moments, the gap's dE/d ln V was on average 1.0 eV from the measured one and its dE/dP 7 meV per GPa, though a soft crystal's error per GPa can be many times that."}, "notes": ["The remaining notes are on the crystal's structure and ground state.", "r²SCAN puts Cu's and Ag's filled d levels too high, so such a compound's gap is typically 0.6 to 1.1 eV too narrow, and can close."], "caution": "Some of these results are doubtful; see the notes after them.", "values": {"gap_slope_with_pressure_meV_per_GPa": 6.7, "gap_slope_with_log_volume_eV": -0.32, "least_direct_gap_slope_with_log_volume_eV": -0.32, "hydrostatic_bulk_modulus_GPa": 48.0}, "structure": {"cell": {"a": 11.919, "b": 6.812, "c": 12.011, "beta": 110.34}, "sites": [["Cu", "4a", 0, 0.1156, 0], ["Cu", "4a", 0.2008, 0.2714, 0.6548], ["In", "4a", 0.0167, 0.3814, 0.3053], ["In", "4a", 0.3416, 0.0711, 0.9984], ["Si", "4a", 0.267, 0.2407, 0.2401], ["S", "4a", 0.0196, 0.2276, 0.4967], ["S", "4a", 0.1906, 0.2607, 0.0536], ["S", "4a", 0.1947, 0.0119, 0.7912], ["S", "4a", 0.2143, 0.5, 0.3048], ["S", "4a", 0.3824, 0.2496, 0.6087], ["S", "4a", 0.4546, 0.242, 0.3069]], "relaxed_in": "r²SCAN", "starting_structure": "a calculated one from the Materials Project"}, "ground_state": {"method": "r²SCAN", "program": "dft", "energy_above_hull_meV_per_atom": 47, "band_gap_eV": 0.78, "magnetic_order": "none"}, "notes_on_the_results": {"notes": ["With 2% less and more volume (steps of 0.02 in ln V), and the shape and atoms relaxed, the pressure changes by +1.00 and −0.92 GPa, which is a bulk modulus of 48.0 GPa. Each 1% of volume changes a by 0.30%, b by 0.37% and c by 0.34%, and the angles too.", "The r²SCAN gap changes by +7 meV when squeezed and by −6 meV when stretched, so dE/d ln V is −0.32 eV and dE/dP is 6.7 meV per GPa.", "The gap stays direct, so the least direct gap has nearly the same slope.", "A slope of under 1 eV in the volume is within the method's error, so even its sign is unsure."]}, "run_times": {"this_property": ["r²SCAN relaxation in a fixed cell, 7 runs (22 atoms, 98 k-points): from 41 s (2 steps) to 84 s (5 steps) on 16 vCPUs (AMD EPYC), summing to 7.3 min.", "r²SCAN single point with band energies, 3 runs (22 atoms, 64 k-points, bands at 32 k-points): 20 to 21 s each on 16 vCPUs (AMD EPYC), summing to 61 s.", "Together these used 2.2 vCPU-hours."]}}